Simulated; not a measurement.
{"step": "NO* → N* + O*", "face": "NiSi(111)", "about": "Part of a network of reactions for the thermal atomic layer deposition of NiSi on itself. The slab was cut from the crystal at rev-vdW-DF2's lattice (a = 5.156, b = 3.364, c = 5.600 Å), and is 8.2 Å thick, with its lowest 57% of atoms held and Ni and Si outermost. In rev-vdW-DF2 it had the lowest surface energy, by only 1 to 3%, of 39 endings of 9 low-index faces that aren't polar, each in its smallest cell, at chemical potentials midway between those of the film's equilibria with its two neighbouring solids. In rev-vdW-DF2's tests of this slab with Cl, CO and an adatom, a finer k-mesh than the energies' moved an energy of adsorption by up to 0.01 eV (0.8%), a wider cell (where the site was the same) by 0.009 eV (0.7%), and more held layers by 0.03 eV (2.3%), where the percentages are of those energies' mean size.", "method": "Plane-wave PAW DFT in our DFT code. rev-vdW-DF2 made the structures and vibrations, from starts that learned potentials proposed, and r²SCAN+rVV10, optB88-vdW and RPBE are single points on those structures. optB88-vdW is close kin to rev-vdW-DF2, so their agreement shows little, and RPBE has no dispersion, so it binds large fragments too weakly. A star marks what is adsorbed. Each fragment is alone in its cell on a clean face, where a film that grows is crowded and rough. Energies are electronic, with no zero-point energy unless they say so. The slab is Ni42Si48, with its lowest 51 atoms held, in a cell of 1.16 nm² by 22.5 Å, with a dipole correction. Its k-mesh is 2×2 shifted for structures and 3×3 shifted for energies, which are extrapolated from a Gaussian smearing of 0.2 eV. Each energy had a search for lower electronic states. rev-vdW-DF2's also tested for a magnet, and the other methods have spin only where it found one. Wavenumbers are with the slab held still, so by the reduced mass the stretch of a bond to one of its atoms is too low, by up to about half where that atom is much the lighter. Reactants and products are each at their lowest found, and apart, from runs that aren't among those timed here. Atoms count as bonded within 1.22 times the sum of their covalent radii plus 0.1 Å, and hollows of different stacking aren't told apart.", "search": "The learned potential PET-MAD began 18 scans and 40 guesses with the bonds half made, and refined the lowest, which it also tried at 24 other places. Another learned potential climbed from 32 copies of the lowest tops. DFT tried 3 of the lowest paths, and a lower one may exist. Moves between sites and conformers are taken to be faster than the step. One calculator jumped between all these structures, which is the likely cause of any warning on its trajectory's energy.", "known_errors": ["Against 15 barriers of small molecules on Ru, Rh, Ir and NiAl, derived from measurements (three are those of functionals that match molecular beams, one of them RPBE), the mean absolute error was 0.41 eV (46% of the mean size) in rev-vdW-DF2, 0.50 (55%) in r²SCAN+rVV10, 0.35 (39%) in optB88-vdW and 0.16 (18%) in RPBE. On average rev-vdW-DF2 put the 7 from the gas 0.56 eV (77%) too low, the 5 splittings on the surface 0.29 eV (31%) too low and the 3 recombinations 0.28 eV (22%) too high. In rev-vdW-DF2, 29 differences between them of over 0.2 eV (0.87 on average) were 58% off, and 86% had the right sign. So rev-vdW-DF2 missed our pass mark (0.2 eV and 25%, with differences under 50% off and 85% right in sign). RPBE met it. Trends between faces are barely tested. No measured case had a halogen, a precursor or a large ligand, or was on Mo or a silicide.", "A random 162 steps were searched again on PET-MAD alone, about three times as hard and from another seed. In rev-vdW-DF2 its top was over 0.1 eV lower (about 14% of a typical barrier) in 24, and that much higher in 11. Only 10 of the lower ones were converged saddles that lead to the products, and those were at most 0.5 eV lower.", "As a test of the program alone, VASP made r²SCAN+rVV10 single points on the same structures for 1099 steps of smaller fragments without spin. Its barriers differed from our DFT code's by a mean 0.004 eV (0.6% of their mean size), and by at most 0.03."], "outcome": "The top is a saddle that was converged on DFT's forces, with a negative curvature along its mode. DFT relaxations from its two sides gave the structures before and after it. Those could stop at 0.05 eV/Å, so either may be a shelf and no true minimum.", "top_above_the_reactants_eV": {"rev-vdW-DF2": 0.16, "r²SCAN+rVV10": 0.22, "optB88-vdW": 0.11, "RPBE": 0.16, "range": "0.11 eV, 68% of their mean size (0.11 eV without RPBE)"}, "reaction_energy_eV": {"rev-vdW-DF2": -2.54, "r²SCAN+rVV10": -2.74, "optB88-vdW": -2.61, "RPBE": -2.57, "range": "0.20 eV, 8% of their mean size (0.20 eV without RPBE)", "signs": "agree"}, "rates": {"about": "By transition-state theory, at kT/h over the highest in free energy of the top and the two sides, with no tunnelling, diffusion or count of equivalent paths. Where two fragments meet, a constant is per site, and is to be multiplied by both coverages. The adsorbate's atoms vibrate harmonically on a rigid slab, with imaginary modes and those under 50 cm⁻¹ raised to that, which understates the entropy of what is loosely bound.", "°C": [200, 300, 400], "forward": {"rev-vdW-DF2_zero_point_change_to_the_top_eV": -0.04, "rev-vdW-DF2_prefactor_over_the_top_at_300_°C_per_s": "9.7e+12", "log10_rate_constant_per_s": {"rev-vdW-DF2": [11.7, 11.9, 12.1], "r²SCAN+rVV10": [11.0, 11.4, 11.7], "optB88-vdW": [12.2, 12.3, 12.5], "RPBE": [11.6, 11.9, 12.1], "range": [1.2, 0.9, 0.8], "range_without_RPBE": [1.2, 0.9, 0.8]}}, "backward": {"rev-vdW-DF2_zero_point_change_to_the_top_eV": -0.04, "rev-vdW-DF2_prefactor_over_the_top_at_300_°C_per_s": "1.0e+13", "log10_rate_constant_per_s": {"rev-vdW-DF2": [-15.4, -10.4, -6.9], "r²SCAN+rVV10": [-18.1, -12.6, -8.8], "optB88-vdW": [-15.6, -10.6, -7.0], "RPBE": [-15.8, -10.7, -7.1], "range": [2.7, 2.2, 1.9], "range_without_RPBE": [2.7, 2.2, 1.9]}}}, "in_rev-vdW-DF2": {"apart": {"NO*": "N to 2 Si; O to 1 Ni and 1 Si", "N*": "N to 3 Si", "O*": "O to 2 Si"}, "along_the_path": {"before": {"eV_against_the_top_on_the_structures_mesh": -0.15, "parting_N1–O2_Å": 1.49, "bonded": "N to 2 Si; O to 1 Ni and 1 Si"}, "top": {"eV_against_the_top_on_the_structures_mesh": 0.0, "parting_N1–O2_Å": 1.8, "bonded": "N to 2 Si; O to 1 Ni and 1 Si"}, "after": {"eV_against_the_top_on_the_structures_mesh": -1.27, "parting_N1–O2_Å": 2.97, "bonded": "N to 2 Si; O to 1 Ni and 2 Si"}}, "at_the_top": {"bonds_to_the_slab_Å": {"N1–Si(s)": [1.76, 1.77], "O2–Si(s)": [1.71], "O2–Ni(s)": [2.07]}, "bader_charge_e": -2.52, "bader_charges_e": {"N1": -1.46, "O2": -1.06}, "work_function_eV": {"clean": 4.92, "with_it": 5.11}, "d_band_centre_of_the_bonded_atoms_when_clean_eV": -1.9, "largest_move_of_a_slab_atom_Å": 0.43, "wavenumbers_cm-1": "468i 263 298 442 540 688", "structure_Å": "N1 0.00 0.00 0.64; O2 -1.60 -0.82 0.69; Si(s) -0.47 1.39 -0.34; Si(s) 1.20 -0.89 -0.28; Si(s) -1.68 -2.13 -0.40; Ni(s) -2.72 0.52 -0.44"}}, "run_times": ["a search for a fragment's poses with the learned potential PET-MAD (92 atoms): 251 s on 16 vCPUs (AMD EPYC).", "a search for a step's saddles with the learned potential PET-MAD (92 atoms): 733 s on 16 vCPUs (AMD EPYC).", "rev-vdW-DF2 search for a saddle and its ends in our DFT code, with the learned potential PET-MAD choosing the steps (92 atoms): 806 s on 16 vCPUs (AMD EPYC).", "rev-vdW-DF2 relaxation of a slab in our DFT code (90 atoms): 40 s on 16 vCPUs (AMD EPYC).", "rev-vdW-DF2 single point on a slab in our DFT code, with a search for lower electronic states, 3 runs (90 to 92 atoms): 17 to 336 s each on 16 vCPUs (AMD EPYC).", "r²SCAN+rVV10 single point on a slab in our DFT code, with a search for lower electronic states, 2 runs (90 to 92 atoms): 106 to 118 s each on 16 vCPUs (AMD EPYC).", "optB88-vdW single point on a slab in our DFT code, with a search for lower electronic states, 2 runs (90 to 92 atoms): 37 to 52 s each on 16 vCPUs (AMD EPYC).", "RPBE single point on a slab in our DFT code, with a search for lower electronic states, 2 runs (90 to 92 atoms): 27 to 61 s each on 16 vCPUs (AMD EPYC).", "searches for saddles and their ends with a learned potential, and not DFT (92 atoms): 8 s on one shared H100.", "rev-vdW-DF2 force constants of an adsorbate by finite differences in our DFT code (92 atoms): 188 s on 16 vCPUs (AMD EPYC)."]}